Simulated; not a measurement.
{"formula": "Li4Ni2OF7", "space_group": "Cm", "property": "refractive index and optical absorption", "method": {"name": "r²SCAN+U by independent particles, moved to HSE06's gap, without excitons, local fields, phonons or spin–orbit coupling", "program": "dft", "known_error": "We have no test on magnets, and in our tests on 54 other crystals with direct gaps over 1.2 eV, it missed the refractive index measured below the gap by 3% on average."}, "notes": ["The onsets share the error of HSE06's gap. In our tests on 44 magnetic insulators of 3d metals, HSE06 missed the measured gap, mostly an edge of absorption, by 0.7 eV on average, and was usually too wide.", "The remaining notes are on the crystal's structure and ground state.", "In our tests on five chlorides and bromides, the gap in r²SCAN with a U was up to 1.5 eV too narrow. We have tested no fluoride, whose gap may be several eV too narrow.", "r²SCAN+U can choose the wrong magnetic order, or give one to a crystal that really has none."], "caution": "Some of these results are doubtful; see the notes after them.", "values": {"refractive_index_at_long_wavelengths": 1.53, "electronic_permittivity": 2.33, "refractive_index_at_589_nm": 1.56, "refractive_index_at_589_nm_by_polarisation": {"perpendicular to the bc plane": 1.5, "along c": 1.54, "along b": 1.65}, "birefringence_at_long_wavelengths": 0.111, "birefringence_at_589_nm": 0.151, "abbe_number": 15, "onset_of_direct_absorption_at_1_per_μm_eV": 3.16, "onset_above_band_gap_eV": 0.2, "onset_of_direct_absorption_at_10_per_μm_eV": 3.58, "direct_absorption_at_589_nm_per_μm": 0, "efficiency_of_an_ideal_solar_cell_0.5_μm_thick_by_direct_absorption_percent": 3.4}, "structure": {"cell": {"a": 10.13, "b": 5.892, "c": 5.771, "beta": 124.35}, "sites": [["Li", "2a", 0, 0, 0], ["Li", "2a", 0.024, 0, 0.5278], ["Li", "2a", 0.3914, 0, 0.1294], ["Li", "2a", 0.6148, 0, 0.8468], ["Ni", "4b", 0.2546, 0.2571, 0.4848], ["O", "2a", 0.7358, 0, 0.2546], ["F", "2a", 0.2497, 0, 0.2486], ["F", "2a", 0.2568, 0, 0.7247], ["F", "2a", 0.7599, 0, 0.7423], ["F", "4b", 0.0161, 0.2309, 0.2676], ["F", "4b", 0.4914, 0.2669, 0.7333]], "relaxed_in": "r²SCAN+U (U = 2.4 eV on Ni)", "starting_structure": "a calculated one from the Alexandria database"}, "ground_state": {"method": "r²SCAN+U", "program": "dft", "energy_above_hull_meV_per_atom": 81, "magnetic_order": "antiferromagnetic"}, "notes_on_the_results": {"notes": ["Every transition is moved up by 1.58 eV, which makes the least direct gap 2.99 eV, as in HSE06. The band gap in HSE06 is 2.97 eV, and without phonons nothing is absorbed between the two.", "The transition across r²SCAN+U's least direct gap is forbidden or nearly so: its Kane energy 2|p|²/m is under 0.01 eV. No transition at that point up to 3.0 eV higher has a mean Kane energy of 1 eV.", "Some polarisation reaches 1 per μm at 3.03 eV, and each has done so by 3.55 eV. But they don't all reach it at once until 4.15 eV.", "Up to 10 eV, the mean ε₂, smoothed by 0.1 eV, has 6 peaks, of which the lowest in energy and the most prominent are 2.0 at 3.7 eV, 0.89 at 4.2 eV, 0.72 at 6.9 eV and 1.3 at 9.2 eV.", "Sunlight (AM1.5G) offers 2.1 mA/cm² above the band gap of 2.97 eV, of which a film 500 nm thick on a mirror, with no reflection at its front, absorbs 1.4. With only the radiative loss of a perfect absorber with that gap, a film's efficiency would be 3.4%. That is as uncertain as the absorption near the edge.", "The shift exceeds the gap that it corrects, so the strength of the absorption near the edge is uncertain. Where that absorption is strong, the index is uncertain too, even at long wavelengths. In a magnet one shift for all transitions is crude, and those within an ion's own shell, which colour many such crystals, are missing."]}, "run_times": {"this_property": ["HSE06 single point with band energies (28 atoms, 24 k-points, bands at 4 k-points, spin-polarised): 82 s on 16 vCPUs (Intel Xeon).", "r²SCAN+U single point with independent-particle optics (28 atoms, 160 k-points, 80-point k-mesh for the optics, 192 bands, k·p interpolation between the k-points, spin-polarised): 6.0 min on 16 vCPUs (Intel Xeon).", "r²SCAN+U single point with independent-particle optics (28 atoms, 160 k-points, 1 k-point for the optics, 55 empty bands, spin-polarised): 3.0 min on 16 vCPUs (Intel Xeon).", "Together these used 2.8 vCPU-hours."]}}